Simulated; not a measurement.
{"formula": "CaAl4O7", "space_group": "C2/c", "property": "point defect", "of": {"defect": "interstitial H"}, "method": {"name": "r²SCAN supercell at one k-point, searched from several starting structures in PBEsol, corrected for its size, and set against HSE06's band edges", "program": "VASP 6.6.1, with our DFT code for the band edges and the permittivity, and pydefect 0.10.1 for the correction", "known_error": "Hydrogen's levels were 0.07 eV from measured ones on average in eight semiconductors, though in wide gaps it came out deep where a shallow state is also seen; formation energies were 0.5 eV off for Schottky and Frenkel pairs, nearly all in halides, and a like calculation of neutral oxygen vacancies was 0.8 eV off."}, "notes": ["Charges from +1 to −1 were calculated, in a supercell of 96 atoms whose images lie 10.4 Å apart. There, at one mean-value k-point, away from Γ, VASP relaxed eleven defect structures with PBEsol, and then, with r²SCAN, the best at each charge that the defect held. A relaxation stops, often at its first step in the second functional, once it is predicted to gain under 4 meV more in the first or 8 meV in the second, and that gain is counted. One that runs out of steps may have up to 50 meV left. The size correction (after Kumagai and Oba) uses a static permittivity of 6.2 to 13.5 by axis.", "Only its likeliest places were calculated, so a lower one may have been missed. Only the nearest neighbours are listed, so longer bonds may be left out. HSE06 often makes so wide a gap too narrow, by a few tenths of an eV or, in the widest, by over 2 eV, so levels may lie further from one edge or both than is given, and one just inside the true gap may be missed. The edges' error also passes into the formation energies of charged states, and of those with a shallow or localised carrier.", "The remaining notes are on the crystal's structure and ground state.", "The gap in r²SCAN is typically 20 to 30% too narrow, by our tests."], "structure": {"cell": {"a": 12.855, "b": 8.876, "c": 5.449, "beta": 106.51}, "sites": [["Ca", "4e", 0, 0.1937, 0.25], ["Al", "8f", 0.1204, 0.4405, 0.7442], ["Al", "8f", 0.1632, 0.0861, 0.8038], ["O", "4e", 0, 0.4681, 0.25], ["O", "8f", 0.1152, 0.0532, 0.0689], ["O", "8f", 0.1185, 0.2549, 0.6489], ["O", "8f", 0.1929, 0.4436, 0.0808]], "relaxed_in": "r²SCAN", "starting_structure": "a measured one from the Crystallography Open Database"}, "values": {"host_band_gap_eV": 5.83, "stable_charges": [1, -1], "transition_levels": [{"charges": "+1/-1", "above_valence_band_eV": 3.96, "below_conduction_band_eV": 1.86}], "formation_energy_with_fermi_level_at_valence_band_top_eV": {"+1": -1.61, "0": 3.09, "-1": 6.32}, "formation_energy_with_fermi_level_in_mid_gap_eV": 1.31, "growth_for_these_energies": {"favours_the_defect": "most", "chemical_potentials_from_elements_at_0_K_eV": {"H": -0.71}, "in_equilibrium_with": ["H₂ gas at 1000 K and 1 bar"]}}, "ground_state": {"method": "r²SCAN", "program": "our DFT code", "energy_above_hull_meV_per_atom": 3, "magnetic_order": "none"}, "notes_on_the_results": {"notes": ["Aligned by the mean electrostatic potential, HSE06's valence-band top lies 0.83 eV below r²SCAN's, and its conduction-band bottom 0.22 eV above r²SCAN's, whose gap is 4.78 eV with the supercell's settings. Unless it is said below, a deep level stays put while those edges move, so its depth changes by that edge's shift.", "The level (+1/−1) takes more than one electron at once (negative U), and there the charge 0 lies 0.74 eV higher.", "At a charge of +1, it has 1 O at 0.98 Å. At a charge of −1, it has 2 Al at 1.75 to 1.79 Å.", "H₂ is taken as no richer than at 1000 K and 1 bar, and all else is at 0 K. Steam and hydrogen's other gaseous compounds are counted only as solids at 0 K, so in a crystal that hydrogen reduces easily the true formation energy is higher. With the Fermi level less than 1.61 eV above the valence-band top its energy is below zero, so it would form until it had pushed the Fermi level back."]}, "run_times": {"this_property": ["Our DFT code, r²SCAN single point (24 atoms, 36 k-points): 13 s on 4 vCPUs (AMD EPYC).", "Our DFT code, HSE06 single point (24 atoms, 30 k-points): 58 s on 16 vCPUs (AMD EPYC).", "Our DFT code, r²SCAN single point with band energies (24 atoms, 60 k-points, bands at 4 k-points): 16 s on 4 vCPUs (AMD EPYC).", "Our DFT code, r²SCAN DFPT Γ-point phonons, permittivity and Born charges with their ground state (24 atoms, 36 k-points, further k-points of its own for the field's response): 36 s on 16 vCPUs (AMD EPYC).", "pydefect, finite-size charge corrections, 11 runs: 2 to 3 s each on 4 vCPUs (AMD EPYC), summing to 26 s.", "Its runs, timed or not, include those on the perfect crystal, and any on an element, but not those behind its hull of competing phases."]}}